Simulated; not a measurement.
{"formula": "NiH3IO6·6H2O", "space_group": "Pc", "property": "relaxed structure and formation energy", "method": {"name": "r²SCAN+rVV10", "program": "dft", "known_error": "On molecular and organic crystals with hydrogen in our tests, none with a Hubbard U, it put 14 formation energies 0.1 eV per atom below their measured enthalpies, and made volumes 5% too small, on average. Its competing phases and elements may have used any of our builds. Put on one zero, their energies agreed within 0.13 meV per atom in nine of ten, but about one magnetic run in fifty ended in another state."}, "notes": ["A learned potential took the relaxation's first steps, and DFT finished it. No distortion of lower symmetry was looked for, except any that an order of spins or orbitals brings, so the crystal may be unstable against one.", "The values with spin–orbit coupling rest on a further run, with no atom moved and the spins started along c. All the others leave it out.", "The hull is built from a list of measured and predicted phases of these elements, in the same method. Most of those were relaxed by a learned potential and then loosely by DFT, which in a few left the potential's cell as it was.", "In our tests the cohesive energies of 22 transition metals missed by 0.4 eV per atom on average, and a compound carries its elements' errors in proportion.", "The formation energy leaves out zero-point energy, which matters with so much hydrogen.", "The cohesive energy is relative to free atoms, and not to free molecules.", "A label such as H1 counts that element's sites, in the structure's order.", "Our list of phases has no other structure of this formula, so none was compared.", "Without a U, the gap in r²SCAN+rVV10 of a compound with moments on an open d shell can be several times too narrow.", "r²SCAN+rVV10 can choose the wrong magnetic order, or give one to a crystal that really has none."], "caution": "Some of these results are doubtful; see the notes after them.", "structure": {"cell": {"a": 5.094, "b": 9.711, "c": 10.31, "beta": 116.9}, "sites": [["Ni", "2a", -0.0101, 0.2118, -0.001], ["H", "2a", -0.0081, 0.4205, 0.831], ["H", "2a", 0.032, 0.1177, 0.2477], ["H", "2a", 0.0417, 0.3672, 0.2723], ["H", "2a", 0.0494, 0.275, 0.7724], ["H", "2a", 0.2887, 0.01, 0.4893], ["H", "2a", 0.3094, 0.4305, 0.1427], ["H", "2a", 0.4542, 0.2965, 0.2305], ["H", "2a", 0.4615, 0.3307, 0.9367], ["H", "2a", 0.4988, 0.1344, 0.7686], ["H", "2a", 0.5349, 0.3827, 0.5767], ["H", "2a", 0.5349, 0.0999, 0.0715], ["H", "2a", 0.5363, 0.1853, 0.4129], ["H", "2a", 0.6906, 0.0025, 0.8389], ["H", "2a", 0.7259, 0.4371, 0.0023], ["H", "2a", 0.9888, 0.0116, 0.6464], ["I", "2a", 0.036, 0.2835, 0.4976], ["O", "2a", 0.0801, 0.3288, 0.8599], ["O", "2a", 0.1199, 0.1738, 0.6558], ["O", "2a", 0.2356, 0.1729, 0.4266], ["O", "2a", 0.2642, 0.3395, 0.1698], ["O", "2a", 0.3232, 0.0894, 0.0095], ["O", "2a", 0.3735, 0.3986, 0.6053], ["O", "2a", 0.6861, 0.1746, 0.3756], ["O", "2a", 0.6751, 0.3382, 0.9964], ["O", "2a", 0.7026, 0.1013, 0.8236], ["O", "2a", 0.8125, 0.4016, 0.542], ["O", "2a", 0.9288, 0.086, 0.1458], ["O", "2a", 0.932, 0.3991, 0.3244]], "relaxed_in": "r²SCAN+rVV10", "before_relaxation": {"source": "a calculated one from the Materials Project", "space_group": "Pc", "cell": {"a": 5.187, "b": 9.829, "c": 10.657, "beta": 116.08}, "sites": [["Ni", "2a", 0, 0.2135, 0], ["H", "2a", 0.007, 0.4214, 0.8391], ["H", "2a", 0.0188, 0.1234, 0.2417], ["H", "2a", 0.0416, 0.3701, 0.2795], ["H", "2a", 0.0553, 0.2789, 0.7746], ["H", "2a", 0.28, 0.0135, 0.4828], ["H", "2a", 0.3214, 0.4289, 0.1403], ["H", "2a", 0.4652, 0.2972, 0.2298], ["H", "2a", 0.4895, 0.3356, 0.9347], ["H", "2a", 0.5099, 0.1374, 0.7686], ["H", "2a", 0.5229, 0.3828, 0.5703], ["H", "2a", 0.524, 0.0951, 0.0696], ["H", "2a", 0.5363, 0.1875, 0.4151], ["H", "2a", 0.6898, 0.0056, 0.8463], ["H", "2a", 0.7471, 0.4446, 0.0063], ["H", "2a", 0.9877, 0.007, 0.6464], ["I", "2a", 0.0339, 0.282, 0.498], ["O", "2a", 0.0968, 0.3296, 0.8624], ["O", "2a", 0.1286, 0.1726, 0.6533], ["O", "2a", 0.2248, 0.1737, 0.4208], ["O", "2a", 0.278, 0.3383, 0.1686], ["O", "2a", 0.3165, 0.0849, 0.0075], ["O", "2a", 0.3637, 0.4005, 0.5989], ["O", "2a", 0.6872, 0.1731, 0.3802], ["O", "2a", 0.6961, 0.3448, 0.9966], ["O", "2a", 0.7066, 0.1036, 0.829], ["O", "2a", 0.8119, 0.3981, 0.5443], ["O", "2a", 0.9224, 0.0894, 0.1437], ["O", "2a", 0.9306, 0.402, 0.3294]]}}, "values": {"formation_energy_eV_per_atom": -0.966, "energy_above_hull_meV_per_atom": 5, "cohesive_energy_eV_per_atom": 3.57, "band_gap_eV": 2.25, "gap_is_direct": true, "least_direct_gap_eV": 2.25, "density_g_per_cm3": 2.87, "volume_Å3_per_atom": 7.84, "magnetic_order": "ferromagnetic", "kind_of_order_is_decided_in_this_method": false, "net_moment_μB_per_formula_unit": 2.0, "formation_energy_with_spin_orbit_eV_per_atom": -0.962, "band_gap_with_spin_orbit_eV": 2.24, "dimensions_of_bonding": 0, "is_polar": true, "nearest_neighbours_Å": {"H–O": 0.98, "I–O": 1.81, "Ni–O": 2.01}, "neighbours": {"Ni": "6 O at 2.01 to 2.09 Å [NiO₆ octahedron, angles 83 to 95°]", "H1, H3, H6, H7, H9, H11 and H13": "1 O at 0.98 to 0.99 Å, facing 1 O at 1.76 to 1.89 Å (O–H···O 151 to 177°)", "H2, H4, H5, H8, H10, H12, H14 and H15": "1 O at 0.98 to 1.00 Å, facing 1 O at 1.60 to 1.74 Å (O–H···O 161 to 176°)", "I": "6 O at 1.81 to 1.97 Å [IO₆ octahedron, angles 86 to 94°]", "O1, O4, O5, O8, O9 and O11": "2 H at 0.98 to 0.99 Å (106 to 110° apart) and 1 Ni at 2.01 to 2.09 Å", "O2 and O10": "2 H at 1.62 to 1.71 Å (bonded to other atoms) and 1 I at 1.81 to 1.83 Å", "O3": "1 H at 1.60 Å (bonded to another atom) and 1 I at 1.84 Å", "O6, O7 and O12": "1 H at 0.98 to 1.00 Å and 1 I at 1.93 to 1.97 Å"}, "lowest_mixture_of_other_formulas": [{"formula": "H2O", "space_group": "R-3", "share_of_atoms": 0.647, "formation_energy_eV_per_atom": -1.067, "structure_is_from": "the Materials Project"}, {"formula": "Ni(IO3)2·2H2O", "space_group": "Pbca", "share_of_atoms": 0.259, "formation_energy_eV_per_atom": -0.78, "structure_is_from": "the Materials Project"}, {"formula": "NiO(OH)", "space_group": "Pmn2_1", "share_of_atoms": 0.069, "formation_energy_eV_per_atom": -1.12, "structure_is_by_analogy": true}, {"formula": "O2", "space_group": "C2/m", "share_of_atoms": 0.026, "formation_energy_eV_per_atom": -0.068, "structure_is_from": "the Materials Project"}], "energy_above_that_mixture_meV_per_atom": 5}, "notes_on_the_results": {"notes": ["The lowest orders that were compared lie within 1 meV per magnetic atom of each other, so in this method the crystal would order only below about 10 K, if at all, unless other pairs of spins couple more strongly.", "The strongest bonds, judged by their lengths, form separate NiO₆H₁₂ and H₃IO₆ groups, and the shortest contact between those is H–O at 1.60 Å. That joins two of one kind of part, and not parts of different kinds. Between atoms other than H it is O–O at 2.58 Å.", "The formation energy is relative to ferromagnetic fcc Ni, H₂ molecules, solid I₂ and O₂ molecules.", "The relaxed crystal is itself among the listed phases, one from the Materials Project, and the Materials Project or the COD lists a sample in its space group.", "The magnetic order is undecided, since the lowest states are too close to rank with confidence.", "The band gap is direct, at Γ. Both edges of the gap belong to the minority spin. The valence bands are as high at the zone-boundary point k = (0, 0.5, 0), to within 0.01 eV. Here k is in the reciprocal axes of the conventional cell."]}, "run_times": {"relaxation_and_ground_state": ["The learned potential PET-OMat, first guess at the structure, which DFT may not use (58 atoms): 19 s on 4 vCPUs (Intel Xeon).", "r²SCAN+rVV10 single point, 15 runs: from 6 s (58 atoms, 16 k-points, spin-polarised, light settings) to 49 s (116 atoms, 8 k-points, spin-polarised, light settings) on 16 vCPUs, summing to 6.2 min.", "r²SCAN+rVV10 relaxation, 3 runs (58 atoms, spin-polarised): from 33 s (24 k-points, 10 steps) to 87 s (90 k-points, 2 steps) on 16 vCPUs, summing to 2.7 min.", "r²SCAN+rVV10 single point with band energies, 3 runs (58 atoms, spin-polarised): from 13 s (16 k-points, bands at 15 k-points) to 5.4 min (90 k-points, bands at 75 k-points) on 16 vCPUs, summing to 6.2 min.", "r²SCAN+rVV10+SOC single point with band energies (58 atoms, 16 k-points, bands at 15 k-points): 29 s on 16 vCPUs (AMD EPYC).", "Together these used 4.2 vCPU-hours."]}}